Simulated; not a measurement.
{"formula": "Sm2Si2O7", "space_group": "P-1", "property": "effective masses", "method": {"name": "r²SCAN without spin–orbit coupling or phonons, as the bare bands' conductivity masses, averaged over each edge's carriers at 300 K", "program": "Our DFT code and BoltzTraP2 26.3.1"}, "notes": ["A carrier's mass is the harmonic mean over directions.", "The distance to the next band is the least at one k-point, among the states within 0.1 eV of the edge.", "A density-of-states mass gives the effective density of states at 300 K, and can lie under the conductivity mass where a band isn't parabolic.", "Real 4f levels, which are left out, can lie within the gap, and then take the place of a band edge.", "Coordinates of k are in the reciprocal axes of the conventional cell.", "The remaining notes are on the crystal's structure and ground state.", "Sm is calculated as trivalent, with its 4f electrons held in the core, so their moment and levels are left out. Its PAW file is pslibrary's, regenerated with an added f projector that was set by agreement with VASP.", "Sm's empty 4f level may really lie below the conduction band, and narrow the gap.", "The gap in r²SCAN is usually too narrow, unless a real 4f level lies inside it."], "caution": "Some of these results are doubtful; see the notes after them.", "values": {"electron_mass_mₑ": 0.57, "electron_masses_by_direction_mₑ": {"at 21° from a": 0.53, "at 9° from [101]": 0.55, "at 9° from b": 0.63}, "electron_density_of_states_mass_mₑ": 0.54, "effective_density_of_conduction_states_at_300_K_per_cm3": 1e+19, "conduction_bottom_at": "Γ", "distance_to_the_next_conduction_band_eV": 0.17, "hole_mass_mₑ": 14, "hole_masses_by_direction_mₑ": {"at 23° from a": 9.8, "at 20° from the normal to the ac plane": 15, "at 13° from [10−1]": 20}, "hole_density_of_states_mass_mₑ": 11, "effective_density_of_valence_states_at_300_K_per_cm3": 9.4e+20, "valence_top_at": "near k = (−0.37, 0.5, 0.33)", "distance_to_the_next_valence_band_eV": 0.0}, "structure": {"cell": {"a": 5.401, "b": 8.553, "c": 12.894, "alpha": 90.55, "beta": 91.38, "gamma": 92.45}, "sites": [["Sm", "2i", 0.2292, 0.3234, 0.268], ["Sm", "2i", 0.2366, 0.7963, 0.2362], ["Sm", "2i", 0.246, 0.9026, 0.9076], ["Sm", "2i", 0.2594, 0.3958, 0.5865], ["Si", "2i", 0.2098, 0.2554, 0.9808], ["Si", "2i", 0.2167, 0.0052, 0.6787], ["Si", "2i", 0.2895, 0.5027, 0.8201], ["Si", "2i", 0.2923, 0.7464, 0.5268], ["O", "2i", 0.0066, 0.088, 0.263], ["O", "2i", 0.0079, 0.8546, 0.0811], ["O", "2i", 0.0354, 0.6489, 0.5525], ["O", "2i", 0.0384, 0.4705, 0.7469], ["O", "2i", 0.1122, 0.2672, 0.0974], ["O", "2i", 0.1114, 0.1761, 0.6593], ["O", "2i", 0.2422, 0.4305, 0.9338], ["O", "2i", 0.2918, 0.9238, 0.5704], ["O", "2i", 0.365, 0.7407, 0.4066], ["O", "2i", 0.3814, 0.6848, 0.8206], ["O", "2i", 0.4536, 0.0121, 0.7595], ["O", "2i", 0.4565, 0.1562, 0.9687], ["O", "2i", 0.4881, 0.3577, 0.4192], ["O", "2i", 0.4893, 0.5826, 0.2392]], "relaxed_in": "r²SCAN", "starting_structure": "a calculated one from the Materials Project"}, "ground_state": {"method": "r²SCAN", "program": "our DFT code", "energy_above_hull_meV_per_atom": 0, "magnetic_order_without_4f_moments": "none"}, "notes_on_the_results": {"on_the_method": {"known_error": "We have no test on bands as narrow as its holes', whose masses depend strongly on the functional, and whose real carriers often hop as small polarons."}}, "run_times": {"this_property": ["Our DFT code, r²SCAN single point with band energies, 6 runs (44 atoms, 18 k-points): from 12 s (bands at 1 k-point) to 2.0 min (bands at 320 k-points) on 16 vCPUs (AMD EPYC), summing to 6.4 min.", "BoltzTraP2, band interpolation and Boltzmann transport (44 atoms, 17 bands, 509 irreducible k-points): 7 s on 4 vCPUs (AMD EPYC).", "Together these used 1.7 vCPU-hours."]}}